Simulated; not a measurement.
{"material": "amorphous WO₃", "defect": "Ta in place of W", "method": "These results are calculated by density functional theory, in the hybrid HSE06 unless a key names another functional. The film is modelled by 6 periodic cells, with no surface, which were chosen from 7 for a low energy and a wide gap. First the learned potential PET-MAD-S 1.6 quenched them from the melt at about 70 K/ps, with springs to keep hot anions from pairing. r²SCAN then aged each by keeping whichever of over 100 local disturbances lowered it, and r²SCAN+rVV10 relaxed it to zero stress. Plain r²SCAN then relaxed its atoms once more. Each site is a random W atom of a cell. The film only relaxes about the defect, and isn't melted or annealed with it, so an impurity that was there during growth may be bonded otherwise. Our plane-wave PAW DFT code relaxed each charge at fixed volume and spin, first in r²SCAN (500 eV) from distorted starts and from the neighbouring charges' structures, and then in HSE06 (450 eV) from the best of those, at Γ. Spin–orbit coupling and zero-point motion are left out. Charged cells have Kumagai and Oba's correction, and vertical levels that of Gake et al., both in our own code, with the film's dielectric constants from perturbation theory in r²SCAN, at Γ in one to three of its cells.", "known_error": "In our tests, mostly on vacancies, H and main-group guests in oxides and nitrides, a site's thermodynamic level in HSE06 moved by 0.05 eV in VASP at the same structures (root mean square), by 0.2 in a cell four times as large, and by 0.2 with 60% more starts, which moved a mean of six sites by 0.1. Most hardly moved, and a few by 1 eV or more. Those starts moved HSE06's vertical levels by 0.4 eV, and formation energies in both HSE06 and r²SCAN by 0.2, apart from two sites in Si₃N₄. Where we compared them, HSE06's gaps of such cells lay from about 1.5 eV under measured ones (SiO₂ and AlN) to about 1 over (Nb₂O₅), so whether a level near an edge is in a real film's gap isn't settled.", "check_against_measurements": "In HSE06, eleven vertical levels in amorphous oxides were 0.9 eV from measured absorption, photoemission and detrapping energies (root mean square), which misses our bar of 0.6, though an absorption also has the attraction that these leave out. The error in a change was 1.2 eV, against 2.1 for predicting none. HSE06's thermodynamic levels in two silicate glasses failed against redox potentials in melts: under 80% of pairs were in order, and changes were worse than predicting none. A melt compensates each charge and these cells don't, and the errors follow the defect's charge, by about 1 eV for each unit.", "definitions": "A level is the Fermi level at which two relaxed charges are equal in energy, whatever barrier lies between them. A vertical level keeps the atoms of its first charge, and has no attraction between electron and hole. Each method's edges are its own highest filled and lowest empty levels of the same cell with nothing added. They can be tail states, and they and the film's own traps can lie on the miscoordinated atoms that a fast quench leaves. U is the level at which a charge gains an electron less that at which it loses one. It is given only at sites where every carrier is on or beside the defect, and the spin on the Ta changes in both steps with no bond between anions made or broken, so its mean needn't be the difference of the mean levels. A carrier counts as spread if under about half of it lies in a sphere of 15 atoms' volume. So small a cell can't hold a shallow, hydrogen-like state. A state with no unpaired electron is spin-restricted. Each method has its own state of each charge, which is the lowest that it found, except that one with a spread carrier has to be 0.7 eV lower to count, and one with a carrier trapped elsewhere 0.5 eV. Charges that weren't tried can be lower, as the film itself can trap further carriers. A bond is any contact within 0.45 Å of the covalent radii's sum that no third atom bridges at over 80°. Formation energies have the Fermi level at the method's own valence edge, and exchange atoms with bcc Ta and bcc W. They leave out what the glass itself gained, where undoing the defect shows a gain. If the Ta held all the change, its formal valence would be the charge plus 6. An atom's spin or share is that in its Voronoi cell.", "charges_tried": ["0", "−1", "−2", "−3"], "site": "4 of 6", "place_angstrom": [5.31, 12.41, 2.5], "bonds_of_the_W_that_was_there_in_r2scan": "O at 1.70, O at 1.83, O at 1.89, O at 1.94, O at 2.10, O at 2.19 Å", "the_host_cells_atoms_by_number_of_bonds_in_r2scan": {"O": {"1": 19, "2": 57, "3": 5}, "W": {"4": 2, "5": 10, "6": 15}}, "structure_before_relaxing_made_from_the_r2scan_host": {"lattice_angstrom": [[11.431, 1.325, -2.055], [1.124, 13.928, 0.415], [-1.978, 0.511, 13.514]], "positions_angstrom": {"O1": [3.2, 6.25, 3.5], "O2": [7.05, 8.84, 0.23], "O3": [9.49, 2.51, 4.41], "O4": [0.54, 2.2, 6.27], "O5": [6.34, 2.39, -1.17], "O6": [10.69, 13.88, 4.27], "O7": [8.64, 14.05, 0.04], "O8": [5.62, 5.25, 11.25], "O9": [0.98, 9.41, 4.62], "O10": [8.27, 1.35, 2.01], "O11": [3.56, 6.27, 8.43], "O12": [8.55, 11.13, 5.32], "O13": [7.26, 13.14, 9.06], "O14": [10.4, 10.38, 7.37], "O15": [6.37, 2.67, 10.23], "O16": [5.33, 1.61, 7.97], "O17": [4.33, 9.61, 0.04], "O18": [4.48, 1.86, 2.09], "O19": [3.82, 9.11, 11.07], "O20": [3.67, 11.25, 3.36], "O21": [5.76, 5.22, 2.84], "O22": [-1.03, 11.6, 11.12], "O23": [11.24, 13.14, 6.63], "O24": [1.69, 2.3, 2.77], "O25": [0.17, 7.89, 0.88], "O26": [0.58, 6.69, 4.61], "O27": [1.44, 10.35, 10.63], "O28": [2.45, 7.39, 6.14], "O29": [1.41, 13.64, 7.34], "O30": [6.01, 12.01, 4.44], "O31": [4.66, 12.46, 0.79], "O32": [6.53, 11.62, 7.15], "O33": [4.87, 10.56, 9.06], "O34": [4.22, 13.76, 3.25], "O35": [3.7, 3.9, 9.62], "O36": [6.01, 10.63, 2.2], "O37": [5.68, 4.47, 7.84], "O38": [2.9, 1.15, 5.2], "O39": [2.17, 9.23, 2.4], "O40": [11.5, 11.4, 4.9], "O41": [1.48, 4.35, 5.12], "O42": [3.83, 5.21, 6.0], "O43": [-1.5, 8.32, 5.34], "O44": [10.07, 16.51, 0.05], "O45": [10.23, 1.67, 7.07], "O46": [4.93, 12.65, 12.96], "O47": [3.14, -0.08, 7.71], "O48": [6.78, 2.59, 3.75], "O49": [1.82, 11.63, 5.4], "O50": [3.94, 4.29, 1.57], "O51": [3.28, 2.9, 7.21], "O52": [2.55, 8.77, 8.72], "O53": [7.66, 11.94, 13.48], "O54": [3.45, 11.89, 10.87], "O55": [3.1, 14.53, 11.92], "O56": [1.32, 12.4, 12.23], "O57": [5.68, 14.54, 10.8], "O58": [2.41, 15.31, 9.29], "O59": [2.36, 11.25, 8.11], "O60": [0.99, 11.76, 2.71], "O61": [1.59, 10.38, 0.25], "O62": [7.95, 1.19, 8.62], "O63": [6.45, 11.77, 10.97], "O64": [7.92, 1.33, 5.91], "O65": [0.25, 7.52, 7.42], "O66": [6.55, 3.11, 1.23], "O67": [6.94, -0.07, 11.0], "O68": [8.9, 12.85, 7.01], "O69": [6.73, 13.31, 2.24], "O70": [5.19, 7.74, 2.18], "O71": [1.44, 5.14, 7.63], "O72": [2.03, 8.49, -1.16], "O73": [3.29, 6.58, 13.56], "O74": [4.15, 3.15, 4.1], "O75": [2.82, 6.93, 0.98], "O76": [1.2, 6.7, 9.9], "O77": [-1.05, 4.84, 6.06], "O78": [6.34, 14.09, 6.29], "O79": [-0.59, 3.18, 8.2], "O80": [7.76, 10.2, 9.12], "O81": [8.13, 13.72, 4.56], "W82": [-0.1, 1.39, 7.91], "W83": [6.54, 11.37, 9.06], "W84": [9.46, 15.22, 4.28], "W85": [5.48, 3.41, 2.76], "W86": [1.13, 11.89, 7.05], "W87": [3.16, 12.92, 12.4], "W88": [1.75, 8.44, 0.72], "W89": [5.01, 3.72, 10.87], "W90": [3.12, 1.65, 3.37], "W91": [6.05, 0.86, 9.54], "W92": [7.59, 1.82, 0.3], "W93": [2.4, 5.95, 5.01], "W94": [10.13, 11.55, 6.18], "W95": [0.28, 10.89, 12.04], "W96": [0.15, 8.14, 5.63], "W97": [5.65, 9.17, 1.14], "W98": [1.84, 7.11, 8.4], "W99": [6.77, 12.91, 12.43], "W100": [3.19, 10.18, 9.94], "W101": [3.9, 1.12, 6.79], "W102": [1.99, 10.71, 3.57], "W103": [9.91, 14.45, 7.63], "W104": [0.3, 4.03, 6.68], "W105": [4.0, 4.58, 7.75], "W106": [4.41, 6.02, 1.5], "W107": [7.2, 12.54, 5.62], "Ta108": [5.31, 12.41, 2.5]}}, "gap_in_hse06_ev": 3.85, "gap_in_r2scan_ev": 2.79, "levels": [{"charges": "0/−1", "above_valence_edge_in_hse06_ev": 1.52, "below_conduction_edge_in_hse06_ev": 2.33, "above_valence_edge_in_r2scan_ev": 0.76, "notes_on_hse06": ["Here the spin changes on the atoms beside the Ta, and hardly on the Ta itself."]}, {"charges": "−1/−2", "above_valence_edge_in_hse06_ev": 3.68, "below_conduction_edge_in_hse06_ev": 0.17, "above_valence_edge_in_r2scan_ev": 2.89, "notes_on_hse06": ["Here a carrier lies mainly on the film's atoms beyond the defect's first neighbours at charge −2, in a trap that the film has anyway or that the defect made."]}, {"charges": "−2/−3", "above_valence_edge_in_hse06_ev": 3.82, "below_conduction_edge_in_hse06_ev": 0.03, "above_valence_edge_in_r2scan_ev": 3.14, "notes_on_hse06": ["Here a carrier lies mainly on the film's atoms beyond the defect's first neighbours at charge −2 and −3, in a trap that the film has anyway or that the defect made."]}], "vertical_levels": [{"from_charge": "0", "to_charge": "−1", "above_valence_edge_in_hse06_ev": 3.39, "below_conduction_edge_in_hse06_ev": 0.47}, {"from_charge": "−1", "to_charge": "0", "above_valence_edge_in_hse06_ev": -0.05, "below_conduction_edge_in_hse06_ev": 3.9, "notes_on_hse06": ["Here it lies within the valence band."]}], "states_in_hse06": [{"charge": "0", "unpaired_electrons": 1, "carriers": "on or beside the defect", "lowest_of_the_charges_tried_at_fermi_levels": "below 1.52 eV", "formation_energy_in_r2scan_ev": -0.49, "bonds_of_the_added_Ta": "O at 1.86, O at 1.92, O at 1.95, O at 1.97, O at 2.06, O at 2.08 Å", "atoms_with_most_spin": [{"atom": "O69", "spin": 0.91, "from_the_added_atom_angstrom": 1.9, "bonds": "Ta at 1.92 Å"}], "unpaired_electrons_tried_in_either_method": [1], "starts": {"HSE06": 3, "r²SCAN": 10}, "largest_force_ev_per_angstrom": 0.034, "relaxed_positions_of_atoms_that_moved_over_0.15_angstrom": {"O1": [3.06, 6.2, 3.48], "O5": [6.49, 2.51, -1.22], "O8": [5.84, 5.3, 11.18], "O9": [0.81, 9.42, 4.6], "O17": [4.18, 9.41, 0.14], "O20": [3.58, 11.15, 3.43], "O21": [5.67, 5.09, 2.84], "O31": [4.83, 12.5, 0.8], "O34": [4.08, 13.69, 3.31], "O35": [3.88, 3.99, 9.57], "O36": [5.88, 10.42, 2.27], "O37": [5.74, 4.58, 7.65], "O44": [10.12, 16.62, 0.16], "O50": [3.83, 4.18, 1.61], "O56": [1.43, 12.31, 12.36], "O69": [6.78, 13.17, 2.31], "O70": [5.17, 7.55, 2.19], "O73": [3.19, 6.41, 13.56], "W89": [5.17, 3.8, 10.82], "W97": [5.56, 9.0, 1.17], "W106": [4.33, 5.89, 1.5], "Ta108": [5.14, 12.21, 2.61]}}, {"charge": "−1", "unpaired_electrons": 0, "lowest_of_the_charges_tried_at_fermi_levels": "above 1.52 eV and below 3.68 eV", "formation_energy_in_r2scan_ev": 0.28, "correction_included_in_hse06_ev": 0.05, "bonds_of_the_added_Ta": "O at 1.72, O at 1.95, O at 1.99, O at 2.00, O at 2.12, O at 2.30 Å", "unpaired_electrons_tried_in_either_method": [0], "starts": {"HSE06": 1, "r²SCAN": 8}, "largest_force_ev_per_angstrom": 0.034, "relaxed_positions_of_atoms_that_moved_over_0.15_angstrom": {"O8": [5.79, 5.21, 11.25]}}, {"charge": "−2", "unpaired_electrons": 1, "carriers": "some trapped elsewhere in the film", "lowest_of_the_charges_tried_at_fermi_levels": "above 3.68 eV and below 3.82 eV", "formation_energy_in_r2scan_ev": 3.17, "correction_included_in_hse06_ev": 0.09, "bonds_of_the_added_Ta": "O at 1.72, O at 1.97, O at 1.97, O at 2.01, O at 2.08, O at 2.32 Å", "atoms_with_most_spin": [{"atom": "W101", "spin": 0.51, "from_the_added_atom_angstrom": 5.4, "bonds": "O at 1.68, O at 1.90, O at 1.92, O at 1.95, O at 1.97 Å"}], "unpaired_electrons_tried_in_either_method": [1], "starts": {"HSE06": 2, "r²SCAN": 8}, "largest_force_ev_per_angstrom": 0.011, "relaxed_positions_of_atoms_that_moved_over_0.15_angstrom": {"O8": [5.91, 5.24, 11.25], "O20": [3.69, 11.15, 3.48], "O24": [1.58, 2.17, 2.83], "O35": [3.94, 4.0, 9.62], "O37": [5.75, 4.52, 7.63], "O71": [1.25, 5.19, 7.59], "W89": [5.2, 3.76, 10.87]}}, {"charge": "−3", "unpaired_electrons": 2, "carriers": "some trapped elsewhere in the film", "lowest_of_the_charges_tried_at_fermi_levels": "above 3.82 eV", "formation_energy_in_r2scan_ev": 6.31, "correction_included_in_hse06_ev": 0.2, "bonds_of_the_added_Ta": "O at 1.72, O at 1.94, O at 1.97, O at 2.02, O at 2.09, O at 2.34 Å", "atoms_with_most_spin": [{"atom": "W101", "spin": 0.53, "from_the_added_atom_angstrom": 5.5, "bonds": "O at 1.68, O at 1.91, O at 1.93, O at 1.94, O at 1.97 Å"}, {"atom": "W100", "spin": 0.51, "from_the_added_atom_angstrom": 6.7, "bonds": "O at 1.67, O at 1.94, O at 1.95, O at 1.97, O at 2.06, O at 2.31 Å"}, {"atom": "W83", "spin": 0.15, "from_the_added_atom_angstrom": 6.7, "bonds": "O at 1.68, O at 1.81, O at 1.93, O at 1.94, O at 1.95 Å"}], "other_minima": [{"uncorrected_energy_over_this_in_hse06_ev": 0.4, "unpaired_electrons": 0}], "unpaired_electrons_tried_in_either_method": [0, 2], "starts": {"HSE06": 4, "r²SCAN": 14}, "largest_force_ev_per_angstrom": 0.028, "relaxed_positions_of_atoms_that_moved_over_0.15_angstrom": {"O1": [3.04, 6.22, 3.46], "O2": [7.03, 8.68, 0.19], "O5": [6.5, 2.58, -1.21], "O7": [8.73, 14.2, -0.01], "O8": [5.94, 5.33, 11.14], "O11": [3.42, 6.23, 8.3], "O17": [4.31, 9.45, 0.13], "O19": [3.76, 8.91, 10.95], "O20": [3.73, 11.09, 3.51], "O24": [1.57, 2.1, 2.82], "O26": [0.44, 6.73, 4.57], "O28": [2.29, 7.39, 6.09], "O35": [3.93, 4.03, 9.58], "O36": [6.11, 10.46, 2.18], "O37": [5.71, 4.57, 7.56], "O41": [1.29, 4.36, 5.02], "O42": [3.67, 5.21, 5.91], "O44": [10.13, 16.66, 0.2], "O46": [5.02, 12.8, 12.9], "O53": [7.71, 12.08, 13.51], "O54": [3.47, 11.76, 11.0], "O58": [2.31, 15.45, 9.23], "O60": [1.18, 11.85, 2.71], "O65": [0.12, 7.59, 7.37], "O69": [6.87, 13.28, 2.24], "O71": [1.16, 5.19, 7.49], "O77": [-1.28, 4.79, 5.92], "O79": [-0.77, 3.18, 8.08], "W89": [5.22, 3.84, 10.82], "W90": [3.04, 1.51, 3.4], "W93": [2.24, 5.94, 4.96], "W104": [0.1, 4.05, 6.58], "Ta108": [5.46, 12.33, 2.55]}}]}